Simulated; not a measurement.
{"film": "amorphous ZnSnO₃", "guest": "Cu", "method": "Plane-wave PAW DFT in our DFT code, at Γ, in fixed periodic cells with one added atom of the guest. Many starts were proposed by a learned potential, and r²SCAN found every structure here, with a cutoff of 330 eV, coarse grids and a held total spin. Energies are single points at those structures, with a free spin and the program's search for lower electronic states, in r²SCAN, r²SCAN+rVV10 and PBEsol at 570 eV, and in HSE06 and DD-PBE0 at 510 eV. (The cutoffs are smooth, and the program's warnings quote their upper ends, 10% higher.) Another method may prefer another site, spin or path than r²SCAN's. DD-PBE0 is PBE0 with 1/ε∞ of exact exchange, here 0.24. A full shell with a wide gap was tested for a magnetic state only in r²SCAN. There is no spin–orbit coupling, and no thermal or zero-point term. A cell's highest filled and lowest empty Kohn–Sham levels are given where they lie at the guest, shifted for its images, which can put them outside the gap.", "cells": "The film is modelled by 6 periodic cells, with no surface, which were chosen from 8 for a low energy and a wide gap. First the learned potential PET-MAD-S 1.6 quenched them from the melt at a median rate of about 60 K/ps, with springs to keep hot anions from pairing. r²SCAN, in an earlier build of our DFT code, then aged each by keeping whichever of over 100 local disturbances lowered it, and r²SCAN+rVV10 relaxed it to zero stress. This record uses 2 of them.", "check_against_measurements": "We found no measured energy of solution or charge level to check these against. Ten ions' bonds in silica, two silicate glasses and As₂Se₃ were a mean of 3.7% from those in X-ray absorption, and mostly too long, which missed our mark of 3%. The measured ions have compensating charges nearby, which these lack, and six are in a glass of another composition.", "known_errors": "Cells scatter by a median 0.14 eV, and in 10 trials another seed's first search moved the stablest energy by a mean of 0.15 eV (each about 6% of a typical one), and at worst by 0.65 eV. In cells four times as large, 9 energies at charge +1 moved by a mean of 0.02 eV (about 1%), 16 at +2 by 0.10 eV (2%), and 10 at higher charges by 0.25 eV (5%), and at worst by 0.53 eV. About a tenth of charged sites have a potential that is centred away from the guest, and can be further off. VASP's r²SCAN, at the same structures, differed from 21 energies of solution by a mean of 0.04 eV (1.5%). A search twice as hard found a site over 0.1 eV lower for 16 of 81 charges, and ended that much higher for 3. Real films have rarer and deeper sites, and other defects, than a few small cells do, and their density may differ.", "film_alone": {"atoms_in_a_cell": {"O": 63, "Sn": 21, "Zn": 21}, "density_g_per_cm3": 6.42, "r²SCAN_permittivity_at_Γ_as_a_median_of_three_cells": {"static": 15.03, "optical": 4.12}, "gap_at_Γ_eV": {"r²SCAN": 1.27, "r²SCAN+rVV10": 1.23, "PBEsol": 0.72, "HSE06": 2.41, "DD-PBE0": 3.04}}, "definitions": "An energy of solution is that of moving one atom from its own crystal (fcc Cu, relaxed in each semilocal method on a dense mesh), or from the vacuum, to the lowest site found in a cell. Any electrons go to or from the middle of that method's gap. A real contact sets another Fermi level, and each eV higher adds the charge × 1 eV, so a negative energy needn't mean that the metal dissolves. A charge is the whole cell's, and needn't be the guest's oxidation state. Its images are corrected by Kumagai and Oba's scheme. Charges from −1 to +2 were tried. A learned potential relaxed over 100 starts in a cell, in its voids and its bonds, and at each charge r²SCAN relaxed the lowest few and some others. In cell 1 r²SCAN also started from low sites found there for Li. In cell 2 r²SCAN also started from low sites found there for Ni and Li. The guest replaces no atom, so a slow reaction with the film could end lower. A charge has values only if r²SCAN leaves no loose electron, hole or spin in the film in at least half of the cells, though the film's own bonds may take up or give a pair of electrons. A level under 0 or over the gap lies in a band. Two of the film's atoms count as bonded up to 0.33 Å over their covalent radii's sum, unless both are Si, Ge, B or P and they share two or more N, O or C neighbours. A bond is listed as broken or made only if their distance also changes by over 0.5 Å, and a metal's contacts with metals, Si or Ge aren't listed.", "stablest_charge_at_mid-gap": {"r²SCAN": "+2", "r²SCAN+rVV10": "+2", "PBEsol": "+2", "HSE06": "+2", "DD-PBE0": "+2"}, "its_mean_energy_of_solution_eV": {"from_its_crystal": {"r²SCAN": -0.54, "r²SCAN+rVV10": -0.69, "PBEsol": -0.47}, "from_the_free_atom": {"r²SCAN": -4.44, "r²SCAN+rVV10": -4.83, "PBEsol": -4.55, "HSE06": -4.39, "DD-PBE0": -4.42}}, "references'_moments_μB": {"the_free_atom": 1.0}, "mean_charge_levels_over_the_valence_edge_eV": {"r²SCAN": {"+2/+1": 0.9}, "r²SCAN+rVV10": {"+2/+1": 0.9}, "PBEsol": {"+2/+1": 0.44}, "HSE06": {"+2/+1": 2.02}, "DD-PBE0": {"+2/+1": 2.32}}, "methods_agree_on": {"the_stablest_charge": true, "the_sign_from_its_crystal": true, "the_sign_from_the_free_atom": true}, "by_charge": {"+1": {"mean_from_its_crystal_eV": {"r²SCAN": -0.27, "r²SCAN+rVV10": -0.41, "PBEsol": -0.39}, "mean_from_the_free_atom_eV": {"r²SCAN": -4.17, "r²SCAN+rVV10": -4.55, "PBEsol": -4.47, "HSE06": -3.58, "DD-PBE0": -3.62}, "r²SCAN_lowest_sites": {"cell 1": {"from_its_crystal_eV": -0.18, "charge_correction_in_that_eV": 0.09, "film's_bonds_changed": {"broken": {"Zn–O": 1, "Sn–O": 2}, "made": {"Sn–O": 2, "Zn–O": 1}}, "neighbours_Å": "O 1.78, O 1.80, O 2.22, Sn 2.66", "guest's_Bader_charge_e": 0.71, "cell's_moment_μB": 0, "highest_filled_level": {"over_the_film's_valence_edge_eV": -0.13, "share_on_the_guest": 0.34}, "atoms_within_3.6_Å_of_the_guest_xyz": "O 1.64 -0.14 0.66; O -1.72 0.04 -0.52; O 0.19 -1.67 -1.44; Sn -0.38 1.98 1.73; Zn 2.43 -0.65 -1.06; Zn -1.80 -1.87 -1.23; Zn -1.68 1.07 -2.15; O 0.16 1.92 -2.29; Sn 1.73 -1.95 1.65; O -1.58 0.67 2.65; Sn -2.99 0.37 1.09; O 0.29 -3.17 0.94; O -2.57 -1.51 1.72; O 0.35 3.40 0.63; O 0.75 -1.15 3.24; O -2.42 2.43 0.85; O 1.36 1.94 2.67"}, "cell 2": {"from_its_crystal_eV": -0.37, "charge_correction_in_that_eV": 0.12, "film's_bonds_changed": {"broken": {"Zn–O": 1}, "made": {"Zn–O": 1}}, "neighbours_Å": "O 1.89, O 1.89, Zn 2.79", "guest's_Bader_charge_e": 0.76, "cell's_moment_μB": 0, "highest_filled_level": {"over_the_film's_valence_edge_eV": 0.46, "share_on_the_guest": 0.63}, "atoms_within_3.6_Å_of_the_guest_xyz": "O -1.67 -0.77 0.43; O 1.54 0.97 -0.51; O 1.49 0.44 2.13; O 0.27 -2.42 1.01; Zn 0.51 -2.56 -0.98; Zn 0.30 2.39 -1.42; O -1.56 2.28 -0.74; O -0.41 1.07 -2.69; Sn -1.29 -1.85 2.14; Zn -2.95 0.62 0.78; O -0.02 2.44 1.96; Sn 1.98 2.20 1.28; O 1.97 -1.82 -1.93; Sn 2.99 -0.09 -1.51; Zn -2.69 -1.76 -1.02; O -1.25 -0.20 3.17; O -1.24 -2.91 -1.65; Zn 2.72 -0.99 2.10"}}}, "+2": {"mean_from_its_crystal_eV": {"r²SCAN": -0.54, "r²SCAN+rVV10": -0.69, "PBEsol": -0.47}, "mean_from_the_free_atom_eV": {"r²SCAN": -4.44, "r²SCAN+rVV10": -4.83, "PBEsol": -4.55, "HSE06": -4.39, "DD-PBE0": -4.42}, "r²SCAN_lowest_sites": {"cell 1": {"from_its_crystal_eV": -0.2, "charge_correction_in_that_eV": 0.48, "film's_bonds_changed": "none", "neighbours_Å": "O 1.90, O 1.97, O 2.04, O 2.06, O 2.41, O 2.41", "guest's_Bader_charge_e": 1.19, "cell's_moment_μB": 1.0, "guest's_Hirshfeld_moment_μB": 0.67, "atoms_within_3.6_Å_of_the_guest_xyz": "O -1.56 0.40 1.01; O 1.03 -0.85 -1.45; O -0.36 -1.90 0.68; O 1.69 1.02 0.59; O -0.62 1.96 -1.26; O -1.72 -0.66 -1.56; Sn -2.40 -1.54 0.13; Sn 2.78 0.15 -0.97; O 2.57 -1.40 0.57; Sn -1.77 2.39 0.43; Sn 1.17 -2.77 -0.26; O 0.53 -0.31 3.12; Sn -0.31 -1.34 -2.95; Sn 2.33 0.15 2.41; Zn -0.48 -2.09 2.78; Sn -2.37 1.11 -2.38"}, "cell 2": {"from_its_crystal_eV": -0.89, "charge_correction_in_that_eV": 0.29, "film's_bonds_changed": {"broken": {"Zn–O": 3, "Sn–O": 2}, "made": {"Sn–O": 2, "Zn–O": 2}}, "neighbours_Å": "O 1.86, O 1.92, O 1.94, O 1.98, O 2.35", "guest's_Bader_charge_e": 1.15, "cell's_moment_μB": 1.0, "guest's_Hirshfeld_moment_μB": 0.62, "highest_filled_level": {"over_the_film's_valence_edge_eV": 0.46, "share_on_the_guest": 0.36}, "atoms_within_3.6_Å_of_the_guest_xyz": "O 1.04 -1.54 -0.19; O -1.31 -0.87 -1.10; O 1.48 0.45 1.17; O -0.50 1.92 0.07; O -1.45 0.08 1.84; Sn 0.24 -1.95 -1.95; Zn 0.33 -0.11 2.96; Sn -2.30 1.73 1.10; Sn 1.27 2.46 1.37; Zn 0.83 -2.93 1.22; Zn 2.66 1.63 -1.53; Sn 3.25 -0.66 1.09; Zn -2.76 -0.25 -2.16; O 2.60 -0.05 -2.37; O -0.05 -2.09 2.83"}}}}, "charges_with_no_value": {"−1": "In r²SCAN an electron lies in the film, away from the guest, in most or all of the cells.", "0": "In r²SCAN an electron lies in the film, away from the guest, in most or all of the cells."}, "run_times": ["the guest's starting places, by geometry alone, 2 runs: 7 s each on 4 vCPUs (Intel Xeon).", "relaxations with a learned potential, and not DFT, 16 runs (106 atoms): 4 to 16 s each on one shared H100.", "relaxations at each charge, in r²SCAN at the searches' cutoff, in our DFT code, 2 runs (106 atoms): 1,589 to 1,599 s each on 16 vCPUs (Intel Xeon).", "relaxations at each charge, in r²SCAN at the searches' cutoff, in our DFT code, 7 runs (106 atoms): 46 to 277 s each on 4 vCPUs (AMD EPYC, Intel Xeon).", "single points in r²SCAN, then r²SCAN+rVV10, then PBEsol, with the search for lower states, in our DFT code, 8 runs (105 to 106 atoms): 123 to 873 s each on 8 vCPUs (AMD EPYC, Intel Xeon).", "single points in HSE06, then DD-PBE0, with the search for lower states, in our DFT code, 2 runs (105 atoms): 32 to 37 s each on one H200.", "relaxations of the film with the guest taken out, in r²SCAN at the searches' cutoff, in our DFT code, 2 runs (105 atoms): 658 to 784 s each on 4 vCPUs (Intel Xeon).", "single points in r²SCAN, with the search for lower states, in our DFT code, 2 runs (105 atoms): 105 to 148 s each on 8 vCPUs (Intel Xeon).", "single points in HSE06, then DD-PBE0, with the search for lower states, in our DFT code, 4 runs (106 atoms): 17 to 29 s each on one H100.", "single points in HSE06, then DD-PBE0, with the search for lower states, in our DFT code, 2 runs (106 atoms): 1,047 to 1,167 s each on 16 vCPUs (Intel Xeon).", "the free atom in r²SCAN, in our DFT code (1 atoms): 21 s on 8 vCPUs (AMD EPYC).", "the free atom in r²SCAN+rVV10, in our DFT code (1 atoms): 31 s on 8 vCPUs (AMD EPYC).", "the free atom in PBEsol, in our DFT code (1 atoms): 10 s on 8 vCPUs (AMD EPYC).", "the free atom in HSE06, in our DFT code (1 atoms): 35 s on 8 vCPUs (AMD EPYC).", "the free atom in DD-PBE0, in our DFT code (1 atoms): 29 s on 8 vCPUs (AMD EPYC).", "the guest's own crystal, relaxed in r²SCAN, in our DFT code (1 atoms): 8 s on 8 vCPUs (AMD EPYC).", "the guest's own crystal, relaxed in r²SCAN+rVV10, in our DFT code (1 atoms): 10 s on 8 vCPUs (AMD EPYC).", "the guest's own crystal, relaxed in PBEsol, in our DFT code (1 atoms): 7 s on 8 vCPUs (AMD EPYC)."]}